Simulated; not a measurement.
{"formula": "LuTa7O19", "space_group": "P-6c2", "property": "infrared spectrum", "method": {"name": "r²SCAN, from the harmonic vibrations at Γ and the Born charges", "program": "dft", "known_error": "In our tests of r²SCAN on 200 measured infrared and Raman lines of 41 crystals, half of the frequencies were within 1.6% and nine in ten within 7%, soft ones worst, but no intensity was compared with a measurement."}, "notes": ["By symmetry, the optical modes are 13A1′ + 26E″, seen in Raman spectra alone; 13A2″, seen in infrared spectra alone; 27E′, seen in both Raman and infrared spectra; and 12A1″ + 15A2′, seen in neither.", "Only a few kinds of bond are examined in naming a mode's motion, so it may also stretch others.", "The lines are at their harmonic, transverse frequencies. Stability away from Γ wasn't calculated. Intensities are areas, averaged over directions and for a mole of the formula as it's written. A relative one has the largest as 100, and is null where symmetry forbids the line. Brackets give the direction of the field that is absorbed. Only the main shares of the kinetic energy are given.", "The values leave out spin–orbit coupling.", "The remaining notes are on the crystal's structure and ground state.", "In a wide-gap oxide of Ti, V, Nb, Ta, Mo or W, the gap in r²SCAN is typically 0 to 15% below the measured edge of absorption, by our tests.", "With spin–orbit coupling a gap in r²SCAN is usually too narrow, so it needn't be nearer the real one than the gap without."], "caution": "Some of these results are doubtful; see the notes after them.", "structure": {"cell": {"a": 6.202, "c": 19.881}, "sites": [["Lu", "2a", 0, 0, 0], ["Ta", "2c", "1/3", "2/3", 0], ["Ta", "12l", 0.0268, 0.333, 0.1556], ["O", "4g", 0, 0, 0.1314], ["O", "4h", "1/3", "2/3", 0.1654], ["O", "6k", 0.0457, 0.2909, 0.25], ["O", "12l", 0.0963, 0.3742, 0.0554], ["O", "12l", 0.4206, 0.0869, 0.6531]], "relaxed_in": "r²SCAN", "starting_structure": "a calculated one from the Materials Project"}, "values": {"infrared_active_lines": 40, "strongest_line_cm-1": 269, "its_intensity_km_per_mol": 6207, "total_intensity_km_per_mol": 45178, "highest_polar_longitudinal_frequency_cm-1": 991, "lines": [{"frequency_cm-1": 41, "symmetry": "E″", "relative_intensity": null, "raman_active": true, "kinetic_energy": "Ta 79%"}, {"frequency_cm-1": 45, "symmetry": "A2′", "relative_intensity": null, "raman_active": false, "kinetic_energy": "Lu 86%"}, {"frequency_cm-1": 47, "symmetry": "E′ (⊥ c)", "relative_intensity": 0, "raman_active": true, "kinetic_energy": "Ta 86%"}, {"frequency_cm-1": 51, "symmetry": "A2″ (∥ c)", "relative_intensity": 0, "raman_active": false, "kinetic_energy": "Lu 80%, Ta 17%"}, {"frequency_cm-1": 57, "symmetry": "E″", "relative_intensity": null, "raman_active": true, "kinetic_energy": "Ta 93%"}, {"frequency_cm-1": 75, "symmetry": "E″", "relative_intensity": null, "raman_active": true, "kinetic_energy": "Lu 53%, Ta 44%"}, {"frequency_cm-1": 83, "symmetry": "E′ (⊥ c)", "relative_intensity": 0, "raman_active": true, "kinetic_energy": "Lu 60%, Ta 36%"}, {"frequency_cm-1": 88, "symmetry": "E″", "relative_intensity": null, "raman_active": true, "kinetic_energy": "Ta 89%"}, {"frequency_cm-1": 91, "symmetry": "A1″", "relative_intensity": null, "raman_active": false, "kinetic_energy": "Ta 77%, O 23%"}, {"frequency_cm-1": 124, "symmetry": "A2′", "relative_intensity": null, "raman_active": false, "kinetic_energy": "Ta 78%, O 22%"}, {"frequency_cm-1": 129, "symmetry": "E″", "relative_intensity": null, "raman_active": true, "kinetic_energy": "Ta 85%"}, {"frequency_cm-1": 140, "symmetry": "E′ (⊥ c)", "relative_intensity": 10, "raman_active": true, "kinetic_energy": "Ta 58%, Lu 22%, O 20%"}, {"frequency_cm-1": 140, "symmetry": "A2″ (∥ c)", "relative_intensity": 73, "raman_active": false, "kinetic_energy": "Ta 49%, O 46%"}, {"frequency_cm-1": 152, "symmetry": "A2′", "relative_intensity": null, "raman_active": false, "kinetic_energy": "Ta 52%, O 45%"}, {"frequency_cm-1": 156, "symmetry": "A1′", "relative_intensity": null, "raman_active": true, "kinetic_energy": "Ta 62%, O 38%"}, {"frequency_cm-1": 159, "symmetry": "E″", "relative_intensity": null, "raman_active": true, "kinetic_energy": "Ta 55%, O 31%"}, {"frequency_cm-1": 159, "symmetry": "E′ (⊥ c)", "relative_intensity": 22, "raman_active": true, "kinetic_energy": "O 51%, Ta 47%"}, {"frequency_cm-1": 161, "symmetry": "A2″ (∥ c)", "relative_intensity": 6, "raman_active": false, "kinetic_energy": "Ta 87%"}, {"frequency_cm-1": 164, "symmetry": "E′ (⊥ c)", "relative_intensity": 9, "raman_active": true, "kinetic_energy": "O 54%, Ta 46%"}, {"frequency_cm-1": 168, "symmetry": "A1″", "relative_intensity": null, "raman_active": false, "kinetic_energy": "Ta 92%"}, {"frequency_cm-1": 171, "symmetry": "E″", "relative_intensity": null, "raman_active": true, "kinetic_energy": "Ta 64%, O 36%"}, {"frequency_cm-1": 171, "symmetry": "A1′", "relative_intensity": null, "raman_active": true, "kinetic_energy": "Ta 81%, O 19%"}, {"frequency_cm-1": 176, "symmetry": "E″", "relative_intensity": null, "raman_active": true, "kinetic_energy": "Ta 63%, O 35%"}, {"frequency_cm-1": 176, "symmetry": "E′ (⊥ c)", "relative_intensity": 20, "raman_active": true, "kinetic_energy": "O 57%, Ta 43%"}, {"frequency_cm-1": 177, "symmetry": "A2′", "relative_intensity": null, "raman_active": false, "kinetic_energy": "O 63%, Ta 35%"}, {"frequency_cm-1": 185, "symmetry": "E′ (⊥ c)", "relative_intensity": 1, "raman_active": true, "kinetic_energy": "O 61%, Ta 37%"}, {"frequency_cm-1": 186, "symmetry": "A1′", "relative_intensity": null, "raman_active": true, "kinetic_energy": "O 94%"}, {"frequency_cm-1": 198, "symmetry": "E′ (⊥ c)", "relative_intensity": 1, "raman_active": true, "kinetic_energy": "O 66%, Ta 34%"}, {"frequency_cm-1": 203, "symmetry": "A2′", "relative_intensity": null, "raman_active": false, "kinetic_energy": "O 75%, Ta 25%"}, {"frequency_cm-1": 205, "symmetry": "A2″ (∥ c)", "relative_intensity": 2, "raman_active": false, "kinetic_energy": "O 93%"}, {"frequency_cm-1": 213, "symmetry": "A2′", "relative_intensity": null, "raman_active": false, "kinetic_energy": "Ta 54%, O 39%"}, {"frequency_cm-1": 216, "symmetry": "E″", "relative_intensity": null, "raman_active": true, "kinetic_energy": "O 87%"}, {"frequency_cm-1": 216, "symmetry": "A1″", "relative_intensity": null, "raman_active": false, "kinetic_energy": "O 72%, Ta 28%"}, {"frequency_cm-1": 218, "symmetry": "E′ (⊥ c)", "relative_intensity": 14, "raman_active": true, "kinetic_energy": "O 51%, Ta 49%"}, {"frequency_cm-1": 219, "symmetry": "A1′", "relative_intensity": null, "raman_active": true, "kinetic_energy": "O 65%, Ta 35%"}, {"frequency_cm-1": 232, "symmetry": "A2″ (∥ c)", "relative_intensity": 4, "raman_active": false, "kinetic_energy": "Ta 80%, O 19%"}, {"frequency_cm-1": 238, "symmetry": "A2′", "relative_intensity": null, "raman_active": false, "kinetic_energy": "Ta 83%, O 17%"}, {"frequency_cm-1": 240, "symmetry": "E″", "relative_intensity": null, "raman_active": true, "kinetic_energy": "O 94%"}, {"frequency_cm-1": 244, "symmetry": "A1″", "relative_intensity": null, "raman_active": false, "kinetic_energy": "Ta 68%, O 32%"}, {"frequency_cm-1": 245, "symmetry": "A1′", "relative_intensity": null, "raman_active": true, "kinetic_energy": "Ta 60%, O 40%"}, {"frequency_cm-1": 259, "symmetry": "E′ (⊥ c)", "relative_intensity": 12, "raman_active": true, "kinetic_energy": "O 53%, Ta 44%"}, {"frequency_cm-1": 269, "symmetry": "A2″ (∥ c)", "relative_intensity": 100, "raman_active": false, "kinetic_energy": "O 58%, Ta 40%"}, {"frequency_cm-1": 271, "symmetry": "E′ (⊥ c)", "relative_intensity": 90, "raman_active": true, "kinetic_energy": "O 63%, Ta 37%"}, {"frequency_cm-1": 273, "symmetry": "A2″ (∥ c)", "relative_intensity": 2, "raman_active": false, "kinetic_energy": "O 67%, Ta 33%"}, {"frequency_cm-1": 278, "symmetry": "E″", "relative_intensity": null, "raman_active": true, "kinetic_energy": "O 84%, Ta 15%"}, {"frequency_cm-1": 294, "symmetry": "E″", "relative_intensity": null, "raman_active": true, "kinetic_energy": "O 65%, Ta 34%"}, {"frequency_cm-1": 297, "symmetry": "E′ (⊥ c)", "relative_intensity": 7, "raman_active": true, "kinetic_energy": "O 80%, Ta 20%"}, {"frequency_cm-1": 302, "symmetry": "A1″", "relative_intensity": null, "raman_active": false, "kinetic_energy": "O 93%"}, {"frequency_cm-1": 304, "symmetry": "A2′", "relative_intensity": null, "raman_active": false, "kinetic_energy": "O 84%, Ta 16%"}, {"frequency_cm-1": 314, "symmetry": "E″", "relative_intensity": null, "raman_active": true, "kinetic_energy": "O 76%, Ta 24%"}, {"frequency_cm-1": 314, "symmetry": "E′ (⊥ c)", "relative_intensity": 2, "raman_active": true, "kinetic_energy": "O 89%"}, {"frequency_cm-1": 315, "symmetry": "A1′", "relative_intensity": null, "raman_active": true, "kinetic_energy": "O 81%, Ta 19%"}, {"frequency_cm-1": 320, "symmetry": "A2″ (∥ c)", "relative_intensity": 2, "raman_active": false, "kinetic_energy": "O 93%"}, {"frequency_cm-1": 325, "symmetry": "E′ (⊥ c)", "relative_intensity": 0, "raman_active": true, "kinetic_energy": "O 86%"}, {"frequency_cm-1": 328, "symmetry": "A1″", "relative_intensity": null, "raman_active": false, "kinetic_energy": "O 96%"}, {"frequency_cm-1": 338, "symmetry": "E″", "relative_intensity": null, "raman_active": true, "kinetic_energy": "O 86%"}, {"frequency_cm-1": 341, "symmetry": "E′ (⊥ c)", "relative_intensity": 11, "raman_active": true, "kinetic_energy": "O 90%"}, {"frequency_cm-1": 346, "symmetry": "A2′", "relative_intensity": null, "raman_active": false, "kinetic_energy": "O 97%"}, {"frequency_cm-1": 350, "symmetry": "A1′", "relative_intensity": null, "raman_active": true, "kinetic_energy": "O 97%"}, {"frequency_cm-1": 354, "symmetry": "E′ (⊥ c)", "relative_intensity": 3, "raman_active": true, "kinetic_energy": "O 82%, Ta 18%"}, {"frequency_cm-1": 361, "symmetry": "E′ (⊥ c)", "relative_intensity": 8, "raman_active": true, "kinetic_energy": "O 88%"}, {"frequency_cm-1": 371, "symmetry": "A2′", "relative_intensity": null, "raman_active": false, "kinetic_energy": "O 86%"}, {"frequency_cm-1": 372, "symmetry": "E″", "relative_intensity": null, "raman_active": true, "kinetic_energy": "O 91%"}, {"frequency_cm-1": 385, "symmetry": "E′ (⊥ c)", "relative_intensity": 0, "raman_active": true, "kinetic_energy": "O 90%"}, {"frequency_cm-1": 395, "symmetry": "E″", "relative_intensity": null, "raman_active": true, "kinetic_energy": "O 95%"}, {"frequency_cm-1": 407, "symmetry": "E′ (⊥ c)", "relative_intensity": 43, "raman_active": true, "kinetic_energy": "O 92%"}, {"frequency_cm-1": 408, "symmetry": "A1′", "relative_intensity": null, "raman_active": true, "kinetic_energy": "O 95%"}, {"frequency_cm-1": 411, "symmetry": "A1″", "relative_intensity": null, "raman_active": false, "kinetic_energy": "O 88%"}, {"frequency_cm-1": 417, "symmetry": "A2″ (∥ c)", "relative_intensity": 14, "raman_active": false, "kinetic_energy": "O 99%"}, {"frequency_cm-1": 422, "symmetry": "A2′", "relative_intensity": null, "raman_active": false, "kinetic_energy": "O 88%"}, {"frequency_cm-1": 432, "symmetry": "A1′", "relative_intensity": null, "raman_active": true, "kinetic_energy": "O 79%, Ta 21%"}, {"frequency_cm-1": 469, "symmetry": "A2′", "relative_intensity": null, "raman_active": false, "kinetic_energy": "O 92%"}, {"frequency_cm-1": 472, "symmetry": "E″", "relative_intensity": null, "raman_active": true, "kinetic_energy": "O 98%", "motion": "stretches Ta–O"}, {"frequency_cm-1": 474, "symmetry": "A1″", "relative_intensity": null, "raman_active": false, "kinetic_energy": "O 96%"}, {"frequency_cm-1": 475, "symmetry": "A2″ (∥ c)", "relative_intensity": 0, "raman_active": false, "kinetic_energy": "O 97%"}, {"frequency_cm-1": 481, "symmetry": "A1′", "relative_intensity": null, "raman_active": true, "kinetic_energy": "O 96%"}, {"frequency_cm-1": 488, "symmetry": "A2′", "relative_intensity": null, "raman_active": false, "kinetic_energy": "O 92%"}, {"frequency_cm-1": 497, "symmetry": "E″", "relative_intensity": null, "raman_active": true, "kinetic_energy": "O 98%", "motion": "stretches Ta–O"}, {"frequency_cm-1": 504, "symmetry": "E′ (⊥ c)", "relative_intensity": 69, "raman_active": true, "kinetic_energy": "O 98%", "motion": "stretches Ta–O"}, {"frequency_cm-1": 511, "symmetry": "E′ (⊥ c)", "relative_intensity": 27, "raman_active": true, "kinetic_energy": "O 98%", "motion": "stretches Ta–O"}, {"frequency_cm-1": 529, "symmetry": "A2″ (∥ c)", "relative_intensity": 69, "raman_active": false, "kinetic_energy": "O 97%", "motion": "stretches Ta–O"}, {"frequency_cm-1": 535, "symmetry": "E″", "relative_intensity": null, "raman_active": true, "kinetic_energy": "O 99%", "motion": "stretches Ta–O"}, {"frequency_cm-1": 559, "symmetry": "E′ (⊥ c)", "relative_intensity": 41, "raman_active": true, "kinetic_energy": "O 99%", "motion": "stretches Ta–O"}, {"frequency_cm-1": 567, "symmetry": "A1″", "relative_intensity": null, "raman_active": false, "kinetic_energy": "O 98%"}, {"frequency_cm-1": 570, "symmetry": "A1′", "relative_intensity": null, "raman_active": true, "kinetic_energy": "O 97%"}, {"frequency_cm-1": 597, "symmetry": "E″", "relative_intensity": null, "raman_active": true, "kinetic_energy": "O 99%", "motion": "stretches Ta–O"}, {"frequency_cm-1": 636, "symmetry": "E′ (⊥ c)", "relative_intensity": 9, "raman_active": true, "kinetic_energy": "O 99%", "motion": "stretches Ta–O"}, {"frequency_cm-1": 637, "symmetry": "A2″ (∥ c)", "relative_intensity": 0, "raman_active": false, "kinetic_energy": "O 100%", "motion": "stretches Ta–O"}, {"frequency_cm-1": 638, "symmetry": "A1″", "relative_intensity": null, "raman_active": false, "kinetic_energy": "O 100%", "motion": "stretches Ta–O"}, {"frequency_cm-1": 643, "symmetry": "A2′", "relative_intensity": null, "raman_active": false, "kinetic_energy": "O 100%", "motion": "stretches Ta–O"}, {"frequency_cm-1": 644, "symmetry": "A1′", "relative_intensity": null, "raman_active": true, "kinetic_energy": "O 100%", "motion": "stretches Ta–O"}, {"frequency_cm-1": 664, "symmetry": "E″", "relative_intensity": null, "raman_active": true, "kinetic_energy": "O 99%", "motion": "stretches Ta–O"}, {"frequency_cm-1": 667, "symmetry": "E″", "relative_intensity": null, "raman_active": true, "kinetic_energy": "O 99%", "motion": "stretches Ta–O"}, {"frequency_cm-1": 690, "symmetry": "E′ (⊥ c)", "relative_intensity": 11, "raman_active": true, "kinetic_energy": "O 99%", "motion": "stretches Ta–O"}, {"frequency_cm-1": 696, "symmetry": "E′ (⊥ c)", "relative_intensity": 0, "raman_active": true, "kinetic_energy": "O 99%", "motion": "stretches Ta–O"}, {"frequency_cm-1": 710, "symmetry": "E″", "relative_intensity": null, "raman_active": true, "kinetic_energy": "O 99%", "motion": "stretches Ta–O"}, {"frequency_cm-1": 717, "symmetry": "E″", "relative_intensity": null, "raman_active": true, "kinetic_energy": "O 99%", "motion": "stretches Ta–O"}, {"frequency_cm-1": 757, "symmetry": "A2′", "relative_intensity": null, "raman_active": false, "kinetic_energy": "O 93%", "motion": "stretches Ta–O"}, {"frequency_cm-1": 849, "symmetry": "A1″", "relative_intensity": null, "raman_active": false, "kinetic_energy": "O 98%", "motion": "stretches Ta–O"}, {"frequency_cm-1": 850, "symmetry": "A1′", "relative_intensity": null, "raman_active": true, "kinetic_energy": "O 99%", "motion": "stretches Ta–O"}, {"frequency_cm-1": 891, "symmetry": "E′ (⊥ c)", "relative_intensity": 17, "raman_active": true, "kinetic_energy": "O 100%", "motion": "stretches Ta–O"}, {"frequency_cm-1": 893, "symmetry": "E′ (⊥ c)", "relative_intensity": 2, "raman_active": true, "kinetic_energy": "O 100%", "motion": "stretches Ta–O"}, {"frequency_cm-1": 927, "symmetry": "E″", "relative_intensity": null, "raman_active": true, "kinetic_energy": "O 100%", "motion": "stretches Ta–O"}, {"frequency_cm-1": 929, "symmetry": "E″", "relative_intensity": null, "raman_active": true, "kinetic_energy": "O 100%", "motion": "stretches Ta–O"}, {"frequency_cm-1": 936, "symmetry": "A2″ (∥ c)", "relative_intensity": 25, "raman_active": false, "kinetic_energy": "O 98%", "motion": "stretches Ta–O"}, {"frequency_cm-1": 991, "symmetry": "A1″", "relative_intensity": null, "raman_active": false, "kinetic_energy": "O 96%", "motion": "stretches Ta–O"}]}, "ground_state": {"method": "r²SCAN", "program": "dft", "energy_above_hull_meV_per_atom": 5, "magnetic_order": "none"}, "notes_on_the_results": {"notes": ["The second strongest line, at 271 cm⁻¹, is 90% as strong as the strongest, so a small error could make them change places.", "The Born charges, as means over directions and each element's atoms, are 4.10 for Lu, 7.20 for Ta and −2.87 for O. A line's dipole needn't follow from the mean Born charges, since their principal values run from 6.21 to 9.07 for Ta and from −6.09 to −1.04 for O.", "The remaining notes are on the crystal's structure and ground state.", "The ground state's band edges weren't searched for again with spin–orbit coupling, so its gap with that may be too wide."]}, "run_times": {"this_property": ["r²SCAN DFPT Γ-point phonons, permittivity and Born charges with their ground state (54 atoms, 32 k-points, further k-points of its own for the field's response): 4.8 min on 16 vCPUs (AMD EPYC)."]}}